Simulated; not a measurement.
{"formula": "C34H22N4O8", "space_group": "P-1", "property": "orbital make-up of the electronic states", "method": {"name": "r²SCAN+rVV10, with Löwdin's projections of the states", "program": "our DFT code", "known_error": "In our tests on 61 crystals, our DFT code and VASP agreed within 0.05 eV on a centre and 1 point on a share nine times in ten, but another choice of orbitals often changes a share by 10 to 60% of itself, and typically moves a centre by 0.1 eV, or by 0.3 for an early metal's d and 0.7 for a metal's p."}, "notes": ["Our DFT code projects the states on free atoms' orbitals, made orthogonal by Löwdin's method, and our own script averages over energy, so counts and shares are approximate.", "A shell's centre is the mean energy of the middle 80% of its filled states, over all its element's atoms, and its marks are the means around their 10% and 90% points. Its count includes its share of the bonds, so a formally empty shell has one too.", "Energies are from the valence-band top, and states are counted down to −12 eV. A shell may have gaps between its marks, so its centre is a mean and needn't be a level. Weight in a distant band can pull a mark far out, and the centre too.", "The shares of the highest filled and the lowest empty state are means over any states that are degenerate with them. Those within 0.3 eV can differ, since a flatter band nearby can outweigh that state.", "The rest of the states lies in shells that aren't named, such as most elements' outer s, or in no orbital, as between the atoms.", "The remaining notes are on the crystal's structure and ground state.", "In a crystal of molecules, the gap in r²SCAN+rVV10 was typically 35 to 45% narrower than by G₀W₀ in our tests."], "caution": "Some of these results are doubtful; see the notes after them.", "values": {"filled_shells": {"C 2p": {"electrons_per_atom": 2.6, "centre_eV": -5.15, "lower_mark_eV": -9.6, "upper_mark_eV": -1.3}, "H 1s": {"electrons_per_atom": 0.6, "centre_eV": -6.25, "lower_mark_eV": -10.3, "upper_mark_eV": -3.5}, "O 2p": {"electrons_per_atom": 4.7, "centre_eV": -3.27, "lower_mark_eV": -7.4, "upper_mark_eV": -0.6}, "N 2p": {"electrons_per_atom": 3.5, "centre_eV": -4.89, "lower_mark_eV": -10.1, "upper_mark_eV": -0.9}}, "shares_within_0.3_eV_of_the_valence_band_top_percent": {"O 2p": 68, "C 2p": 30, "N 2p": 1, "the rest": 2}, "shares_within_0.3_eV_of_the_conduction_band_bottom_percent": {"C 2p": 79, "N 2p": 17, "the rest": 3}, "shares_of_the_highest_filled_state_percent": {"O 2p": 70, "C 2p": 28, "the rest": 2}, "shares_of_the_lowest_empty_state_percent": {"C 2p": 78, "N 2p": 19, "the rest": 3}}, "structure": {"cell": {"a": 6.915, "b": 7.055, "c": 13.742, "alpha": 92.94, "beta": 103.09, "gamma": 106.07}, "sites": [["C", "2i", 0.0303, 0.1687, 0.2533], ["C", "2i", 0.0275, 0.306, 0.8994], ["C", "2i", 0.0767, 0.7865, 0.9465], ["C", "2i", 0.1349, 0.2387, 0.1009], ["C", "2i", 0.1324, 0.759, 0.0512], ["C", "2i", 0.1857, 0.2134, 0.2035], ["C", "2i", 0.1738, 0.8504, 0.8004], ["C", "2i", 0.2048, 0.4306, 0.6252], ["C", "2i", 0.2171, 0.6823, 0.2485], ["C", "2i", 0.2381, 0.3296, 0.948], ["C", "2i", 0.2887, 0.2924, 0.0453], ["C", "2i", 0.2829, 0.0966, 0.5186], ["C", "2i", 0.3387, 0.7946, 0.1062], ["C", "2i", 0.3605, 0.4627, 0.5621], ["C", "2i", 0.3819, 0.7567, 0.2051], ["C", "2i", 0.3929, 0.3052, 0.5082], ["C", "2i", 0.4692, 0.6562, 0.5535], ["H", "2i", 0.0601, 0.1485, 0.3321], ["H", "2i", 0.1049, 0.405, 0.7658], ["H", "2i", 0.1508, 0.8395, 0.4402], ["H", "2i", 0.2365, 0.644, 0.3247], ["H", "2i", 0.2968, 0.8816, 0.7612], ["H", "2i", 0.3472, 0.2353, 0.2419], ["H", "2i", 0.3538, 0.3752, 0.9055], ["H", "2i", 0.4483, 0.3032, 0.0827], ["H", "2i", 0.4418, 0.7794, 0.593], ["H", "2i", 0.4617, 0.8549, 0.0696], ["H", "2i", 0.4611, 0.2197, 0.7502], ["O", "2i", 0.0162, 0.3648, 0.582], ["O", "2i", 0.2259, 0.0479, 0.5938], ["O", "2i", 0.2789, 0.4831, 0.7191], ["O", "2i", 0.2539, 0.9716, 0.4379], ["N", "2i", 0.0223, 0.6554, 0.1975], ["N", "2i", 0.2282, 0.8303, 0.8971]], "relaxed_in": "r²SCAN+rVV10", "starting_structure": "a measured one from the Crystallography Open Database"}, "ground_state": {"method": "r²SCAN+rVV10", "program": "our DFT code", "energy_above_hull_meV_per_atom": 205, "magnetic_order": "none"}, "notes_on_the_results": {"notes": ["What a shell has below the lowest energy that is counted, as in the 2s bands of N, O and F, is left out, so its count can be short. That limit may run through a band here, so the marks and centres of H 1s and N 2p may depend on it.", "The remaining notes are on the crystal's structure and ground state.", "Its volume ends 7% smaller than in the measured structure from which it began. The calculation leaves out thermal and zero-point expansion."]}, "run_times": {"this_property": ["Our DFT code, r²SCAN+rVV10 single point with density of states (68 atoms, 48 k-points, 405-point k-mesh for the density of states): 5.5 min on 16 vCPUs (Intel Xeon)."]}}